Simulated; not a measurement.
{"formula": "HfZrAs2Te2", "space_group": "Imm2", "property": "surface energy and work function", "of": {"face": "(0 1 0)", "termination": "As, with HfZrTe2 at 1.24 Å beneath it as cut"}, "method": {"name": "r²SCAN on a slab", "program": "dft", "known_error": "In our r²SCAN tests, work functions were 0.2 eV too low on average and up to 0.7 (37 faces of 16 crystals), and five elements' mean surface energies within 21% of measurement; compounds' are untested."}, "notes": ["The surface stress is rough: in our test on one face of a metal, it went from 0.8 to 1.9 N/m with the mesh and the thickness.", "The cut breaks 4.0 Hf–Te (3.03 Å) and 4.0 Zr–Te (3.04 Å) bonds per nm², for the two new faces together.", "The slab is bare and stoichiometric. A learned potential (PET-OMat) chose its cut and starting positions, from which r²SCAN relaxed it, with its middle held. A reconstruction may have been missed, and no other thickness was tried.", "The values leave out spin–orbit coupling."], "caution": "Some of these results are doubtful; see the notes after them.", "structure": {"cell": {"a": 3.763, "b": 5.68, "c": 13.36}, "sites": [["Hf", "2a", 0, 0, 0], ["Zr", "2a", 0, 0, 0.2492], ["As", "4d", 0, 0.2817, 0.6236], ["Te", "2b", 0, 0.5, 0.3306], ["Te", "2b", 0, 0.5, 0.9212]], "relaxed_in": "r²SCAN", "starting_structure": "a calculated one from the Open Quantum Materials Database", "slab": {"atoms": 30, "thickness_A": 14.2, "surface_cell": {"a": 3.76, "b": 13.36, "gamma": 90.0}}}, "values": {"surface_energy_J_per_m2": 0.38, "work_function_eV": 5.0, "tensile_surface_stress_averaged_over_directions_N_per_m": 0.9, "outer_atoms_move_out_from_slab_middle_A": {"As": -0.11}}, "ground_state": {"method": "r²SCAN", "program": "dft", "energy_above_hull_meV_per_atom": 18, "magnetic_order": "none"}, "notes_on_the_results": {"notes": ["The atoms of so soft a crystal can stay where the learned potential left them, with forces under the limit, so the outer atoms' moves are unsure.", "The remaining notes are on the crystal's structure and ground state.", "Spin–orbit coupling takes the ground state's density of states at the Fermi level from 0.12 to 0.08 per eV per atom."]}, "run_times": {"this_property": ["The learned potential PET-OMat, first guess at the structure, which DFT may not use (6 atoms): 8 s on 4 vCPUs (Intel Xeon).", "The learned potential PET-OMat, screening and relaxations of candidate slabs, 3 runs (at most 112 atoms): from 46 s (1 face) to 2.6 min (13 faces) on 16 vCPUs, summing to 4.2 min.", "r²SCAN relaxation in a fixed cell, 3 runs (cell with vacuum, 6 steps): from 32 s (18 atoms, 50 k-points) to 56 s (24 atoms, 36 k-points) on 16 vCPUs (AMD EPYC), summing to 2.4 min.", "r²SCAN single point, 6 runs: from 27 s (6 atoms, 1,725 k-points) to 47 s (30 atoms, 75 k-points, cell with vacuum) on 16 vCPUs (AMD EPYC), summing to 3.6 min.", "Together these used 2.7 vCPU-hours.", "These runs were for 3 cuts of its faces together."]}}